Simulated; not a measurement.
{"formula": "LaMg2Ru", "space_group": "Cmcm", "property": "orbital make-up of the electronic states", "method": {"name": "r²SCAN, with Löwdin's projections of the states", "program": "our DFT code", "known_error": "In our tests on 61 crystals, our DFT code and VASP agreed within 0.05 eV on a centre and 1 point on a share nine times in ten, but another choice of orbitals often changes a share by 10 to 60% of itself, and typically moves a centre by 0.1 eV, or by 0.3 for an early metal's d and 0.7 for a metal's p."}, "notes": ["Our DFT code projects the states on free atoms' orbitals, made orthogonal by Löwdin's method, and our own script averages over energy, so counts and shares are approximate.", "A shell's centre is the mean energy of the middle 80% of its filled states, over all its element's atoms, and its marks are the means around their 10% and 90% points. Its count includes its share of the bonds, so a formally empty shell has one too.", "Energies are from the Fermi level, and states are counted down to −12 eV, or −17 for La 5d. A shell may have gaps between its marks, so its centre is a mean and needn't be a level. Weight in a distant band can pull a mark far out, and the centre too.", "Densities of states are of both spins, and are converged to about 5%, except beside narrow peaks and in dips. Those at the Fermi level are averaged over about 0.1 eV, so beside a steep edge they take in its tail.", "The rest of the states lies in shells that aren't named, such as most elements' outer s, or in no orbital, as between the atoms. Most metals' empty p shells aren't projected on, so their neighbours' counts and shares take in part of that weight.", "The d shell of La is wide enough to take in part of the neighbours' states, so its weight in the filled states and at the Fermi level can be too high.", "The f shell of La is empty in the free atom, so its count is mixed in from other states, and its weight in the filled states and at the Fermi level depends much on the projection."], "caution": "The crystal's structure or ground state is in some doubt; see the notes after the results.", "values": {"filled_shells": {"La 5d": {"electrons_per_atom": 2.6, "centre_eV": -1.98, "lower_mark_eV": -3.5, "upper_mark_eV": -0.3}, "La 4f": {"electrons_per_atom": 0.3, "centre_eV": -1.53, "lower_mark_eV": -2.5, "upper_mark_eV": -0.2}, "Ru 4d": {"electrons_per_atom": 7.8, "centre_eV": -1.85, "lower_mark_eV": -2.8, "upper_mark_eV": -0.7}}, "states_at_the_fermi_level_per_eV_per_atom": 0.77, "mean_states_per_eV_per_atom_in_ranges_from_the_fermi_level": {"−1.5 to 0 eV": 0.74, "−0.3 to 0 eV": 0.81, "0 to 0.3 eV": 0.7, "0 to 1.5 eV": 0.56}, "shares_at_the_fermi_level_percent": {"La 5d": 32, "Ru 4d": 26, "La 4f": 4, "the rest": 38}, "states_at_the_fermi_level_per_eV_per_atom_of_its_element": {"La 5d": 0.97, "La 4f": 0.12, "Ru 4d": 0.81}}, "structure": {"cell": {"a": 4.599, "b": 10.319, "c": 7.851}, "sites": [["La", "4c", 0, 0.0455, 0.25], ["Mg", "8f", 0, 0.3374, 0.0528], ["Ru", "4c", 0, 0.813, 0.25]], "relaxed_in": "r²SCAN", "starting_structure": "a calculated one from the Open Quantum Materials Database"}, "ground_state": {"method": "r²SCAN", "program": "our DFT code", "energy_above_hull_meV_per_atom": 29, "magnetic_order": "none"}, "notes_on_the_results": {"notes": ["Within 1.5 eV of the Fermi level the density of states, per eV and atom and averaged over about 0.1 eV, is highest (1.10) at −1.35 eV. It stays above half of that from −2.73 to −0.93 eV, which reaches beyond those 1.5 eV. Within 1.5 eV of the Fermi level it is lowest (0.35) at −0.70 eV.", "The remaining notes are on the crystal's structure and ground state.", "The crystal lies 29 meV per atom above another structure of this formula, one built by analogy with a form of Ca₂LaRu, in space group Pnma."]}, "run_times": {"this_property": ["Our DFT code, r²SCAN single point with density of states (8 atoms, 405 k-points, 2,304-point k-mesh for the density of states): 22 s on 16 vCPUs (AMD EPYC)."]}}